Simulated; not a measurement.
{"formula": "KV2O4(IO3)3", "space_group": "Ima2", "property": "relaxed structure and ground state", "method": {"name": "PBE+D3", "program": "dft", "in_general": "The crystal is relaxed with density functional theory in a plane-wave PAW code, using PBE+D3, with spin. That is PBE, a GGA functional, with the D3(BJ) correction for dispersion forces. DFT starts from a learned potential's guess (PET-MAD or PET-OMat) where that lies near the starting structure, and from the starting structure too where the guess goes far. A few collinear magnetic orders are tried wherever a moment survives, and the relaxation keeps the starting symmetry unless such an order lowers it. All this is at 0 K, for perfectly ordered crystals, without zero-point energy, spin–orbit coupling or a Hubbard U."}, "values": {"volume_Å3_per_atom": 14.95, "density_g_per_cm3": 4.26, "formation_energy_eV_per_atom": -1.206, "band_gap_eV": 1.48, "least_direct_gap_eV": 1.48, "magnetic_order": "none"}, "structure": {"cell": {"a": 13.848, "b": 10.309, "c": 7.962}, "sites": [["K", "4b", 0.25, 0.1053, -0.0058], ["V", "8c", 0.1287, 0.0195, 0.4575], ["I", "4b", 0.25, 0.7238, 0.2138], ["I", "8c", 0.0089, 0.2491, 0.2223], ["O", "4a", 0, 0, 0.5057], ["O", "4b", 0.25, 0.5173, 0.878], ["O", "4b", 0.25, 0.655, 0.4241], ["O", "8c", 0.0334, 0.1567, 0.9095], ["O", "8c", 0.1012, 0.1137, 0.2535], ["O", "8c", 0.099, 0.6546, 0.7881], ["O", "8c", 0.1483, 0.6185, 0.1313], ["O", "8c", 0.1527, 0.1417, 0.5805]], "relaxed_in": "PBE+D3", "starting_structure": "a measured one from the Crystallography Open Database", "before_relaxation": {"space_group": "Ima2", "cell": {"a": 14.136, "b": 10.201, "c": 8.064}, "sites": [["K", "4b", 0.25, 0.1102, 0], ["V", "8c", 0.1285, 0.0163, 0.4576], ["I", "4b", 0.25, 0.7178, 0.2138], ["I", "8c", 0.0088, 0.2446, 0.2306], ["O", "4a", 0, 0, 0.5167], ["O", "4b", 0.25, 0.5158, 0.8722], ["O", "4b", 0.25, 0.6489, 0.4195], ["O", "8c", 0.0384, 0.1574, 0.9034], ["O", "8c", 0.0968, 0.111, 0.2551], ["O", "8c", 0.0973, 0.6564, 0.8021], ["O", "8c", 0.1522, 0.6196, 0.1287], ["O", "8c", 0.1542, 0.1411, 0.5747]]}}, "measured": ["Measured at an unlisted temperature: a = 14.136 Å, b = 10.201 Å and c = 8.064 Å (Sun et al., Journal of the American Chemical Society, 2011; COD 4105915). The relaxed volume is 2.2% smaller. In the measured cell, the relaxed fractional coordinates put every atom within 0.11 Å of its measured place. One I atom's 3 nearest O in the measured crystal lie at a mean of 1.83 Å, and in the relaxed one the same atoms lie at a mean of 1.87 Å. Either the calculation or the measurement may be at fault, since published coordinates are often much less sure than the cell."], "notes_on_the_results": {"notes": ["Relaxed KV₂O₄(IO₃)₃: space group Ima2, 38 atoms in the primitive cell, 14.95 Å³ per atom, 4.26 g/cm³", "Neighbours: K has 10 O at 2.74 to 3.58 Å [4 more O at 3.96 to 4.04 Å]. V has 6 O (1 at 1.63, 4 at 1.83 to 2.00 and 1 at 2.28 Å) [VO₆ octahedron, uneven bonds, angles 78 to 100°]. I1 and I2 have 3 O at 1.81 to 1.91 Å [IO₃ trigonal pyramid]. O1 has 2 V at 1.83 Å (156° apart). O2 has 2 V at 1.83 Å (133° apart) and 1 K at 3.31 Å. O3 has 1 I at 1.82 Å and 1 K at 2.74 Å. O4 has 1 I at 1.81 Å and 1 K at 3.12 Å. O5 has 1 I at 1.91 Å, 1 V at 1.93 Å (I–O–V 128°) and 1 K at 2.92 Å. O6 has 1 I at 1.86 Å and 1 V at 2.28 Å (I–O–V 136°). O7 has 1 I at 1.90 Å and 1 V at 2.00 Å (I–O–V 138°). O8 has 1 V at 1.63 Å and 2 K at 3.02 and 3.58 Å. The shortest V–V distance is 3.36 Å.", "Formation energy: −1.206 eV per atom, from bcc K (space group Im-3m), bcc V (space group Im-3m), solid I₂ (space group Cmce) and O₂ molecules.", "Magnetism: no moments survive from a start with parallel spins.", "Band gap (PBE+D3): 1.48 eV, direct, at the zone-boundary point k = (1, 0, 0). Here k is in the reciprocal axes of the conventional cell."]}, "run_times": {"this_calculation": ["The learned potential PET-OMat, first guess at the structure, which DFT may not use (38 atoms): 9 s on 4 vCPUs (Intel Xeon).", "PBE+D3 single point (38 atoms, 3×3×3 k-mesh, spin-polarised): 1.7 min on 4 vCPUs (AMD EPYC).", "PBE+D3 single point (38 atoms, 72 k-points): 14 s on 16 vCPUs (AMD EPYC).", "PBE+D3 relaxation (38 atoms, 3×3×3 k-mesh, 8 steps): 18 s on 16 vCPUs (AMD EPYC).", "PBE+D3 single point with band energies (38 atoms, 3×3×3 k-mesh, bands at 35 k-points): 25 s on 16 vCPUs (AMD EPYC).", "PBE+D3 single point with band energies (38 atoms, 3×3×3 k-mesh, bands at 4 k-points): 24 s on 4 vCPUs (AMD EPYC).", "s-dftd3, D3 dispersion energies at several volumes (38 atoms): 1 s on 4 vCPUs (Intel Xeon).", "Together these used 24 vCPU-minutes."]}}